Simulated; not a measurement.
{"formula": "AgMg2AlSe4", "space_group": "I-42m", "property": "point defect", "of": {"defect": "Ag vacancy"}, "method": {"name": "r²SCAN+rVV10 supercell at one k-point, searched from several starting structures in PBEsol, corrected for its size, and set against HSE06's band edges", "program": "VASP 6.6.1, with our DFT code for the band edges and the permittivity, and pydefect 0.10.1 for the correction", "known_error": "This sort of defect wasn't checked systematically, but donors' levels deeper than 0.1 eV were 0.4 eV from measured ones on average, and anion vacancies' 0.6 eV; formation energies were 0.5 eV off for Schottky and Frenkel pairs, nearly all in halides, and a like calculation of neutral oxygen vacancies was 0.8 eV off."}, "notes": ["Charges from +1 to −1 were calculated, in a supercell of 48 atoms whose images lie 11.0 Å apart. There, at one mean-value k-point, away from Γ, VASP relaxed six defect structures with PBEsol, and then, with r²SCAN+rVV10, the best at each charge that the defect held. A relaxation stops, often at its first step in the second functional, once it is predicted to gain under 4 meV more in the first or 8 meV in the second, and that gain is counted. One that runs out of steps may have up to 50 meV left. The size correction (after Kumagai and Oba) uses a static permittivity of 7.2 to 7.4 by axis.", "The remaining notes are on the crystal's structure and ground state.", "r²SCAN+rVV10 puts Cu's and Ag's filled d levels too high, so such a compound's gap is typically 0.6 to 1.1 eV too narrow, and can close."], "caution": "Some of these results are doubtful; see the notes after them.", "values": {"stable_charges": null, "transition_levels": null, "formation_energy_with_fermi_level_at_valence_band_top_eV": null, "formation_energy_with_fermi_level_in_mid_gap_eV": null}, "structure": {"cell": {"a": 5.972, "c": 11.287}, "sites": [["Ag", "2a", 0, 0, 0], ["Mg", "4d", 0, 0.5, 0.25], ["Al", "2b", 0, 0, 0.5], ["Se", "8i", 0.2305, 0.2305, 0.3775]], "relaxed_in": "r²SCAN+rVV10", "starting_structure": "a calculated one from the Alexandria database"}, "ground_state": {"method": "r²SCAN+rVV10", "program": "our DFT code", "energy_above_hull_meV_per_atom": 10, "magnetic_order": "none"}, "notes_on_the_results": {"notes": ["The band edges are HSE06's, by our DFT code, 2.9 eV apart. Aligned by the mean electrostatic potential, HSE06's valence-band top lies 0.43 eV below r²SCAN+rVV10's, and its conduction-band bottom 0.12 eV above r²SCAN+rVV10's, whose gap is 2.35 eV with the supercell's settings. Unless it is said below, a deep level stays put while those edges move, so its depth changes by that edge's shift.", "The defect's levels aren't settled, since at a charge of +1 the whole cell rearranged. Started from the same rearrangement, the perfect supercell gains nothing that matters in PBEsol, so the rearrangement is the defect's own, and reaches too far for this cell.", "The study goes on without counting those runs of the defect, so none of the numbers below is settled. That leaves no calculated state at a charge of +1, though one there may be stable. It may lie far lower, so any formation energy below may be far too high, and any charge beyond those that were calculated is a guess. As the Fermi level rises through the gap, the defect's charge goes from 0 to −1. (0/−1) lies 0.58 eV above the valence-band top and 2.32 eV below the conduction-band bottom: its hole traps itself on a single Se (one with 1 Al and 2 Mg neighbours), though it is at the point of spreading. That comes from the closed shell's own orbital, counted from the band edge, which avoids the self-interaction that spreads such a carrier. This level moves with that edge, so HSE06's shift is no part of its depth.", "At a charge of −1, its 4 nearest Se (at first 2.66 Å away) move about 0.15 Å inwards. At a charge of 0 the defect has the trapped hole. 57% of its orbital is on one Se, with 18% on another Se and 10% on one Ag, up to 6.1 Å away. The first Se's bond to Al, of 2.35 Å, lengthens by 0.06 Å, and its 2 bonds to Mg, of 2.54 Å, lengthen by 0.11 Å. The Se moves 0.46 Å relative to those neighbours.", "Formation energy, not settled: 0.30 eV with the Fermi level in mid-gap (1.17 eV at the valence-band top and −1.15 eV at the conduction-band bottom), under the conditions of growth that favour the defect most, with a chemical potential, counted from the element at 0 K, of −0.26 eV for Ag, in equilibrium with solid MgSe from the Materials Project, solid AgAlSe₂ from the Materials Project, solid MgSe₂ from the Materials Project and solid MgAl₂Se₄ (structure by analogy). Under the conditions that favour it least, it costs 0.26 eV more. Where the energy is below zero, the defect would form until it had moved the Fermi level. These energies put the crystal 10 meV per atom above its competing phases of other formulas, which is within the functional's error, so it is taken as level with them, which narrows the chemical potentials' range or fixes them.", "At a charge of 0 the defect can capture an electron from the conduction-band bottom, which frees 2.32 eV. Its luminescence isn't settled, since its levels aren't, so these numbers are only for information. The atoms then move, by 5.3 amu^½ Å in mass-weighted distance, and give 0.64 eV to phonons, so the emission peaks at 1.68 eV. Of that relaxation, 0.12 eV is the correction for the cell's size, mostly for the ions' polarisation beyond it. The motion and its forces are only those within the cell. By the forces that set off that motion, the phonons' mean energy is 27 meV, and so the Huang–Rhys factor is 24. That makes the band 0.31 eV wide at half its height in the cold, and 0.45 eV at 300 K. The two states' parabolas cross 1.1 eV up, which is the classical barrier to capture without light. Any error in HSE06's gap passes into these energies.", "At a charge of +1 at least one starting structure didn't settle, or rearranged the whole cell, and is left out.", "These further numbers aren't settled. A state at a charge of +1 isn't counted, since the whole cell rearranged. If it is counted, then by r²SCAN+rVV10's own states, at +1 and −1, without the trapped one, (+1/−1) lies 0.07 eV above the valence-band top."]}, "run_times": {"this_property": ["Our DFT code, r²SCAN single point, 2 runs (8 atoms): 6 s (75 k-points) and 15 s (200 k-points) on 4 vCPUs (Intel Xeon).", "Our DFT code, r²SCAN single point with band energies, 3 runs (8 atoms): from 6 s (75 k-points, bands at 10 k-points) to 13 s (75 k-points, bands at 50 k-points) on 4 vCPUs (Intel Xeon), summing to 28 s.", "Our DFT code, HSE06 single point with band energies (8 atoms, 75 k-points, bands at 1 k-point): 47 s on 16 vCPUs (AMD EPYC).", "Our DFT code, r²SCAN DFPT Γ-point phonons, permittivity and Born charges with their ground state (8 atoms, 75 k-points, further k-points of its own for the field's response): 67 s on 4 vCPUs (Intel Xeon 6975P-C).", "pydefect, finite-size charge corrections, 12 runs: 2 to 4 s each on 4 vCPUs, summing to 34 s.", "Its runs, timed or not, include those on the perfect crystal, and any on an element, but not those behind its hull of competing phases."]}}